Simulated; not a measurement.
{"film": "amorphous Ga–Zn oxide (Ga:Zn = 5:1)", "defect": "one added H", "series": "Added H atoms in amorphous Ga–Zn oxide (Ga:Zn = 5:1), from site to site", "method": "Plane-wave PAW DFT in our DFT code, at the one k-point (¼, ¼, ¼) and at the film's own fixed lattice. r²SCAN found the structures, with the middle of a smooth cutoff at 330 eV in the searches and then at 540 eV. HSE06, DD-PBE0 and HISS are single points at those structures, at 510 eV. DD-PBE0 has 1/ε∞ = 0.309 of exact exchange, by the film's calculated ε∞, and HISS is a double range-separated hybrid. An even number of electrons was relaxed without spin, and then tested for a lower magnetic state in r²SCAN, but in the hybrids only at saddles with a narrow gap. \"HSE06, relaxed\" is no single point, but has each structure converged again in HSE06. At each charge DFT relaxed starting structures about the site, and for a full shell that stayed there a learned potential proposed more. The lowest form at the site was taken, which needn't be the lowest in the cell. Where hops were searched, it then settled, step by step, into any lower minimum that it reaches with its electrons kept, either over less than 0.2 eV or, if that minimum is no hop away, by a way no higher than its lowest hop. Values are for the settled form unless they say otherwise. H was searched throughout one sphere, of radius 3.5 Å about an O, so its forms lie at different places. At +1 it's a hydroxyl. At −1 it was searched as H⁻ on metal, and separately as a hydroxyl beside two electrons that metals trap within 4.2 Å of the H, and a level takes the lower of those in each method unless it says otherwise. That second search mostly began by drawing two metals together as the O between them made way. It had no learned potential, hops or settling, so how fast its form arises is unknown, and charge 0 wasn't started from it. A formation energy has the Fermi level at the conduction edge, counts O from ½O₂ and H from ½H₂ at rest, and has Kumagai and Oba's correction for a charge's images. A level (q/q′) is the Fermi level at which those charges tie. Levels are counted from the same method's conduction edge in the perfect cell, with its atoms at rest, so a negative one is in the gap and a positive one in the band. That edge is at Γ, from a 2×2×2 mesh. Electrons that spread over more than a quarter of the atoms are the band's, and give no value. Atoms' shares and charges, lengths and harmonic wavenumbers are r²SCAN's. A free energy adds the ideal gas and three modes for each atom that comes or goes, and no other change in the film's vibrations or edges. To see whether the glass itself had relaxed, each full shell's form was undone, with any missing O put back in the best of up to 25 holes. A form one hop away wasn't, and may include such a gain. It's the end of one of the lowest few hops, and others may end lower. In, Ga and Zn count as bonded to O within 2.65, 2.35 and 2.5 Å, and to H within 2.45, 2.2 and 2.25. A bond to O is broken or made if it passes that by 0.15 Å on both sides. Coordinates are in Å from the O, the vacant site, the H or the middle of two H.", "film's_making": "The film is modelled by 8 cubic, periodic and stoichiometric cells of 174 atoms, with no surface and no hydrogen of their own. A learned potential cooled each from a melt, at 10 K/ps from 1,900 to 700 K, at no pressure. r²SCAN relaxed the cells to zero pressure, though a cube keeps a shear stress of about 1 GPa, and aged them: it put a vacancy (neutral, and +2) or a proton at each O, or a hydride beside each metal atom, relaxed, undid that and relaxed again, and kept any form that was over 0.04 eV lower with no O–O or metal–metal bond. A wider search can still find lower ones. A sputtered or ALD film isn't made so, and its structure may differ.", "known_errors": "At 34 sites r²SCAN's search was repeated with twice the effort and another seed. Of their 60 forms, 49 kept their energy within 0.05 eV. Seven came out lower, by up to 0.4 eV (about 30% of r²SCAN's gap), and four higher, by up to 0.75. Forms in five compositions were relaxed again in cells eight times as large, in r²SCAN at the lower cutoff and with no new search. Some bare vacancies then gave their electrons to the band, and fell by 0.4 to 1.5 eV (30% of r²SCAN's gap or more), so the small cell can hold forms that a film wouldn't. They were all three neutral ones whose filled level lay within 0.3 eV of the conduction edge, three of 13 from there to 0.7, and seven of nine at +1 within 0.6, but none of 13 deeper forms. With electrons kept at the defect, 39 levels moved by 0.05 eV (root mean square; 4% of that gap), and 81 formation energies by 0.06, but 20 others, in which more than five atoms move over 0.5 Å, by 0.18 (15%). At the same structures, 16 r²SCAN levels differed in VASP by 0.04 eV, and 40 formation energies by 0.07 (root mean squares; 3 and 5% of the gap). From each method's conduction edge, 29 levels lay on average 0.57 eV higher in r²SCAN than in the RPA with G₀W₀'s edge, and 0.40 higher in HSE06 (19 and 14% of G₀W₀'s gap). DD-PBE0's and HISS's differed from the RPA's by 2 and 5% of it (root mean squares), though their gaps are 17% wider. Those tests were made before the hydroxyl was searched at −1. With about twice the starts its energy stayed within 0.05 eV at 17 of 24 sites, fell at six, by up to 0.3 eV (about 25% of r²SCAN's gap), and rose at one, by 0.4. A site then also starts from the whole cell's other minima, which lowered about one in eight, by a median of 0.3 eV and up to 1.2. Others may be missed by as much. In cells eight times as large, 20 forms with two electrons trapped beside one H were relaxed again too. Five of the nine whose filled level lay over r²SCAN's conduction edge or within 0.3 eV of it gave them to the band, but none of 11 deeper ones. With their electrons kept, their levels moved by 0.05 eV (root mean square; 3% of r²SCAN's gap). With the hydroxyl, 13 r²SCAN levels differed in VASP by 0.02 eV (2% of the gap), and 11 lay on average 0.57 eV over the RPA's, HSE06's 0.36 over, DD-PBE0's 0.04 under and HISS's 0.06 over (19, 12, 1 and 2% of G₀W₀'s gap). The correction for images puts its whole charge at the H, which by a model of two point charges lowers its level by about 0.02 eV.", "lab_check": "We found no measured thermodynamic level or formation energy of this defect in an amorphous film, so those and their trends with composition are unchecked. r²SCAN and HSE06 make H a shallow donor in crystalline ZnO, In₂O₃ and β-Ga₂O₃, as H or muonium is observed to be, while DD-PBE0 and HISS put its (+1/−1) level 0.3 eV under β-Ga₂O₃'s conduction edge. In dense amorphous InGaZnO₄ each method makes the lowest H⁺ stabler than the lowest H⁻ up to the conduction edge, in all eight cells, and in HSE06 no neutral atom was stable at any of 58 sites, as measured carriers and muons imply. A hydroxyl beside two trapped electrons, which was searched after that check, is stabler than the cell's lowest H⁺ at the edge in one of them in DD-PBE0 and HISS, and in none in r²SCAN or HSE06. With no bar set, H⁻'s filled level there (at the 50 or so sites where it stood out from the valence band) was on average 27% shallower in HSE06 than a measured state that grows with H but may be OH's, and 3 to 6% deeper in HISS and DD-PBE0. Five of hydrogen's harmonic wavenumbers in crystalline ZnO and In₂O₃ were 5.3% from measured ones in r²SCAN (root mean square, with the stretches' anharmonicity taken out), which just misses our bar of 5%. HSE06's gap of amorphous InGaZnO₄ is 21% under measured ones, and DD-PBE0's and HISS's are 8 to 9% over.", "cell": {"atoms": "Ga60 Zn12 O102", "side_Å": 12.78, "film's_density_g/cm³": 5.2}, "site": "cell 4, site 165, an O that was chosen at random, apart from its cell's others", "cell's_gap_eV": {"r²SCAN": 2.16, "HSE06": 3.33, "DD-PBE0": 4.65, "HISS": 4.38, "HSE06, relaxed": 3.34}, "calculated_static_permittivity_in_the_correction": 11.0, "charges": [{"charge": "+1", "starting_structures": "63, of which 28 went to another place or bonding", "hydrogen_is": "a hydroxyl", "hydrogen": [{"nearest_O_Å": 0.971, "next_O_Å": 2.05, "between_those_O_Å": 2.97, "nearest_O's_metals": "Ga at 1.91 Å (5 O), Ga at 1.91 Å (6 O)", "Bader_charge_e": 0.59}], "from_the_chosen_site_Å": 4.16, "film's_change": {"furthest_move": "O by 0.74 Å", "move_over_0.5_Å": "1 O", "bonds_made": "2 Ga–O and 1 Zn–O"}, "atoms_within_3.5_Å_xyz": "H 0.00 0.00 0.00; O 0.41 0.80 -0.36; O -0.17 -1.63 1.23; Ga -0.39 1.01 -2.08; Ga 2.11 0.92 0.52; O -1.97 0.27 -1.32; O 1.22 0.40 2.23; Ga -0.54 -0.16 2.60; O -2.04 0.55 1.71; O 2.58 -0.93 0.11; Ga 1.61 -2.11 1.17; Ga -2.95 0.86 0.13; O 0.35 -0.37 -3.07; Ga -0.77 -3.05 0.13; O -1.20 -2.47 -1.61", "H's_wavenumbers_cm⁻¹": [3616, 1150, 660], "formation_energy_eV": {"r²SCAN": -0.52, "HSE06": -0.26, "DD-PBE0": 0.27, "HISS": 0.19, "HSE06, relaxed": -0.24}, "of_which_the_images'_correction_in_r²SCAN_eV": 0.12}, {"charge": "0", "searched_without": "any start from the hydroxyl beside trapped electrons, which with one electron may be a form too, and the lowest", "starting_structures": "2, of which 1 gave electrons to the conduction band", "hydrogen_is": "H on metal", "hydrogen": [{"nearest_O_Å": 2.295, "its_metals": "Zn at 1.93 Å (4 O), Ga at 2.16 Å (4 O)", "Bader_charge_e": -0.07}], "from_the_chosen_site_Å": 2.63, "film's_change": {"furthest_move": "O by 0.10 Å"}, "formation_energy_eV": {"r²SCAN": 2.24, "HSE06": 2.47, "DD-PBE0": 2.49, "HISS": 2.53, "HSE06, relaxed": 2.45}}, {"charge": "−1", "searched_as": "H⁻ on metal", "starting_structures": "45, of which 10 went to another place or bonding and 2 gave electrons to the conduction band", "hydrogen_is": "H on metal", "hydrogen": [{"nearest_O_Å": 2.347, "its_metals": "Zn at 1.70 Å (3 O), Ga at 1.73 Å (4 O)", "Bader_charge_e": -0.49}], "from_the_chosen_site_Å": 3.31, "film's_change": {"furthest_move": "O by 1.10 Å", "move_over_0.5_Å": "1 O", "bonds_broken": "1 Zn–O", "bonds_made": "1 Ga–O"}, "atoms_within_3.5_Å_xyz": "H 0.00 0.00 0.00; Zn -1.35 -0.29 -1.00; Ga -0.08 0.92 1.47; O 1.81 1.18 0.91; O -0.92 -0.54 2.26; O -1.15 -2.19 -0.54; O -1.04 2.32 0.47; O -0.68 1.00 -2.29; Ga 2.55 0.28 -0.56; Ga -0.85 -2.14 1.25; O 2.64 -1.50 -0.21; O -3.13 0.40 -0.56; O 2.19 0.87 -2.27; Ga 0.78 2.09 -2.39; O 0.73 -2.51 2.07", "H's_wavenumbers_cm⁻¹": [1596, 995, 865], "highest_filled_Kohn–Sham_level_with_over_8%_on_H,_where_near_or_over_the_valence_edge_eV": {"r²SCAN": -1.96, "HSE06": -2.99, "DD-PBE0": -4.25, "HISS": -3.86, "HSE06, relaxed": -2.99}, "formation_energy_eV": {"r²SCAN": 0.77, "HSE06": 0.6, "DD-PBE0": 0.07, "HISS": 0.28, "HSE06, relaxed": 0.58}, "of_which_the_images'_correction_in_r²SCAN_eV": 0.12, "a_lower_form_one_hop_away": {"hop": "H moves among the metals", "barrier_in_r²SCAN_eV": 0.55, "formation_energy_eV": {"r²SCAN": 0.7, "HSE06": 0.52, "DD-PBE0": 0.0, "HISS": 0.24, "HSE06, relaxed": 0.51}}, "to_add_for_a_free_energy_eV": {"for its H, against 0.05 bar of H₂": {"100 °C": 0.33, "250 °C": 0.46}}}, {"charge": "−1", "searched_as": "a hydroxyl beside two trapped electrons", "starting_structures": "86, of which 23 went to another place or bonding, 1 gave electrons to the conduction band and 5 trapped their charge elsewhere in the film", "hydrogen_is": "a hydroxyl", "hydrogen": [{"nearest_O_Å": 0.972, "next_O_Å": 1.89, "between_those_O_Å": 2.51, "nearest_O's_metals": "Ga at 1.97 Å (4 O), Ga at 2.22 Å (5 O), Zn at 2.22 Å (5 O)", "Bader_charge_e": 0.6}], "trapped_electrons": {"of_the_highest_filled_level": "Ga with 3 O has 23% (and gains 0.65 e), Ga with 4 O has 18% (and gains 0.50 e)", "closest_of_those_metals": "Ga–Ga at 2.44 Å, against 2.91 in the perfect film"}, "from_the_chosen_site_Å": 1.97, "film's_change": {"furthest_move": "O by 2.06 Å", "move_over_0.5_Å": "5 O and 2 Ga", "bonds_broken": "3 Ga–O", "bonds_made": "5 Ga–O and 3 Zn–O"}, "atoms_within_3.5_Å_xyz": "H 0.00 0.00 0.00; O -0.10 -0.36 0.90; O 1.22 1.41 -0.30; Ga 1.55 0.49 1.54; O 0.16 -1.85 -1.30; O -1.66 1.54 -0.35; Zn -2.27 0.14 1.04; Ga -0.74 -2.39 0.28; Ga -0.14 2.62 -0.46; Ga 1.95 -2.25 -0.92; O -2.13 -1.85 1.41; O 0.98 -2.91 0.81; O 0.69 1.86 2.66; Ga -0.95 -1.59 -2.76; Ga -2.52 1.09 -1.92; O -1.45 0.17 -3.11", "H's_wavenumbers_cm⁻¹": [3613, 1035, 767], "trapped_electrons'_Kohn–Sham_level_eV": {"r²SCAN": -0.97, "HSE06": -1.73, "DD-PBE0": -2.88, "HISS": -2.38, "HSE06, relaxed": -1.73}, "formation_energy_eV": {"r²SCAN": 0.5, "HSE06": 0.32, "DD-PBE0": -0.13, "HISS": 0.27, "HSE06, relaxed": 0.3}, "of_which_the_images'_correction_in_r²SCAN_eV": 0.14, "relaxed_at_+1,_in_r²SCAN_at_the_lower_cutoff": {"over_the_form_given_at_+1_eV": 0.61, "film's_furthest_atom_from_its_first_place_Å": 1.98}}], "level_(+1/−1)_from_the_conduction_edge_eV": {"r²SCAN": 0.51, "HSE06": 0.29, "DD-PBE0": -0.2, "HISS": 0.04, "HSE06, relaxed": 0.27}, "that_level_with_each_form_at_−1_eV": {"searched as H⁻ on metal": {"r²SCAN": 0.65, "HSE06": 0.43, "DD-PBE0": -0.1, "HISS": 0.05, "HSE06, relaxed": 0.41}, "searched as a hydroxyl beside two trapped electrons": {"r²SCAN": 0.51, "HSE06": 0.29, "DD-PBE0": -0.2, "HISS": 0.04, "HSE06, relaxed": 0.27}}, "that_level_with_the_lower_forms_one_hop_away_eV": {"r²SCAN": 0.51, "HSE06": 0.29, "DD-PBE0": -0.2, "HISS": 0.02, "HSE06, relaxed": 0.27}, "stable_charge_at_the_conduction_edge,_before_any_hop": {"r²SCAN": "+1", "HSE06": "+1", "DD-PBE0": "−1", "HISS": "+1", "HSE06, relaxed": "+1"}, "those_methods_agree_on_it": false, "repeats": [{"method": "Exact exchange with RPA correlation in our DFT code, on r²SCAN's orbitals, with a screening cutoff of 200 eV and at the same k-point and structures. The program warns of so coarse a mesh, but in one InGaZnO₄ cell a 2×2×2 one moved a level and two barriers by under 0.01 eV (about 1% of a barrier). The gap and the edge are G₀W₀'s, on r²SCAN, with a 2×2×2 mesh and a screening cutoff of 100 eV, and the images' correction is r²SCAN's.", "cell's_gap_eV": 4.04, "level_(+1/−1)_with_the_first_form_at_−1,_from_the_conduction_edge_eV": -0.08}], "notes": ["At charge +1, it settled outside the places or the bonding that were searched, and the values are for where it went.", "In the second form at −1, the film doesn't go back once the defect is undone, but in r²SCAN stays 0.40 eV over where it began."], "note_on_the_runs": "A run of rough relaxations has up to four, with the time of all and the steps of the longest.", "run_times": ["rough r²SCAN relaxations of a search, in our DFT code, 58 runs (174 to 175 atoms): 80 to 2,214 s each on 4 vCPUs (AMD EPYC, Intel Xeon).", "relaxations with a learned potential, and not DFT, 2 runs (175 atoms): 7 s each on one shared H100.", "r²SCAN relaxation and single point, in our DFT code, 5 runs (174 to 175 atoms): 183 to 476 s each on 8 vCPUs (AMD EPYC, AMD EPYC 9755, Intel Xeon).", "single points in HSE06, DD-PBE0, HISS, with the search for lower states, in our DFT code, 3 runs (175 atoms): 38 to 88 s each on one H100.", "HSE06 relaxation and single point, in our DFT code, 3 runs (175 atoms): 23 to 40 s each on one H100.", "r²SCAN force constants by finite differences, in our DFT code, 3 runs (175 atoms): 455 to 780 s each on 8 vCPUs (AMD EPYC 9755, Intel Xeon).", "the molecule H₂ in each method, in our DFT code (2 atoms): 41 s on one H200.", "single points in HSE06, DD-PBE0, HISS, with the search for lower states, in our DFT code (175 atoms): 2,034 s on 16 vCPUs (AMD EPYC 9755).", "HSE06 relaxation and single point, in our DFT code (175 atoms): 1,207 s on 16 vCPUs (AMD EPYC 9755).", "single point with r²SCAN, then GW, in our DFT code (174 atoms): 39 s on one H100.", "single point with r²SCAN, then the RPA, in our DFT code, 2 runs (175 atoms): 84 to 87 s each on one H100.", "rough r²SCAN relaxations of a search, in our DFT code (174 atoms): 8 s on one H200.", "r²SCAN relaxation and single point, in our DFT code (174 atoms): 11 s on one H200.", "single points in HSE06, DD-PBE0, HISS, with the search for lower states, in our DFT code (174 atoms): 35 s on one H200.", "HSE06 relaxation and single point, in our DFT code (174 atoms): 18 s on one H200.", "single points in r²SCAN, HSE06, DD-PBE0, HISS, with the search for lower states, in our DFT code (174 atoms): 113 s on one H200.", "single points in HSE06, with the search for lower states, in our DFT code (174 atoms): 34 s on one H200."]}